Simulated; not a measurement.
{"subject": "Diffusion of one Cu adatom on Cu(110)", "series": ["Adatoms on Cu(110), in which the adatom changes", "Cu adatoms on metals' fcc (110) faces, in which the substrate's metal changes", "Metals' own adatoms on metals' fcc (110) faces, in which the metal changes"], "substrate": "The cell has Cu₈₄ and one adatom, in 10.07 × 10.68 Å at 90°, and is 23.1 Å high. It was cut from the fcc crystal (a = 3.561 Å in r²SCAN+rVV10), with close-packed rows along x, and its lowest 36 atoms are held. The clean slab was relaxed in each semilocal method, also from one random shake, which found nothing lower by over 0.02 eV. No other reconstruction was tried, whatever the real face does.", "method": {"r²SCAN+rVV10": "Plane-wave PAW in the DFT code, with a cutoff of 450 eV (the middle of a smooth one), 3 × 3 k-points centred on Γ, Gaussian smearing of 0.15 eV extrapolated to zero, and a dipole correction. Sites and saddles were run without spin, unless a test of each found a lower magnetic state. Each site and saddle is converged to 0.03 eV/Å on DFT's own forces, and each saddle's DFT curvature along its path is negative or nearly zero, unless a doubt says otherwise. Forces had an SCF tolerance of 1e-6 eV an atom, which is looser than the default. Each energy had the default, and the program's search for lower electronic states.", "PBEsol": "Converged in the same way at its own lattice constant (+0.1%), with a cutoff of 420 eV. Its points began at r²SCAN+rVV10's, and it had no search of its own for other sites or paths.", "RPBE": "Converged in the same way at its own lattice constant (+3.2%), with a cutoff of 420 eV. Its points began at r²SCAN+rVV10's, and it had no search of its own for other sites or paths.", "search": "The learned potential PET-MAD-S v1.6.0, corrected to this case's 15 r²SCAN+rVV10 points, proposed the structures. From 7 unlike places it found 1 site and traced 2 paths between sites, and 2 exchanges with one surface atom, of which DFT followed the lowest if it came within about 0.6 eV of the hops. Every energy here is DFT's, but which sites a saddle joins, and the stability of each point in other directions, rest on that corrected potential.", "left_out": "The energies have no zero-point or thermal part, and no spin–orbit coupling. The cell is neutral, and the surface has no defects but those named."}, "known_errors": ["Against 87 measured barriers on flat faces, mostly of metals, r²SCAN+rVV10's median error is 26% (0.08 eV), more often too high than too low, which misses our mark of 20%. Between cases that share an adatom or a substrate and differ by over 0.1 eV, it has the right order in 169 of 186 pairs, with a mean error of 47% of the mean difference. The measurements have errors too, and those of different laboratories sometimes differ severalfold. On the 67 that all three have, the median errors are 25% in r²SCAN+rVV10, 26% in PBEsol and 19% in RPBE.", "Against 26 measured adsorption energies of metal atoms, nearly all on metals, r²SCAN+rVV10's median error is 26% (0.53 eV; always guessing the measured median gives 15%), and it binds too strongly in 21. That misses our mark of 10%.", "A harder search from other starts, begun on another potential, was made for 24 random cases of this sort. It changed none of 31 barriers by over 0.03 eV, and 2 more had a value in only one of the searches. Rearranged structures are only met by chance, and it met one over 0.1 eV below the usual search's lowest in 1 of those cases. In one its lowest site was 1.6 eV (20%) higher.", "In 15 random cases on flat metals, two more layers with a finer k-mesh and more vacuum changed barriers by a mean of 0.01 eV (2% of their mean size) and at most 0.03 eV, and adsorption energies by a mean of 0.04 eV (1% or less of their mean size) and at most 0.14 eV. In 1 case the larger cell gave no barrier. In one more the two cells' lowest sites were unlike structures, 2.8 eV apart.", "In 11 random cases on flat metals, a wider cell changed barriers by a mean of 0.01 eV (3% of their mean size) and at most 0.07 eV, and adsorption energies by a mean of 0.04 eV (1% of their mean size) and at most 0.11 eV. In one more the two cells' lowest sites were unlike structures, 1.1 eV apart."], "meanings": "An adsorption energy is from the clean slab and the free atom, and is negative where the atom binds. A barrier for hopping is the highest saddle on the lowest route that was found from the adatom's lowest site to a copy of it, less that site's energy. A structure counts as rearranged, and not as a site, if an atom of the slab has left its place, or if the adatom lies over 2 Å below where it would touch the slab from above (by covalent radii). In an exchange the adatom takes a surface atom's place, and that atom becomes the adatom. Its barrier also counts from the lowest site.", "energies_eV": {"barrier for hopping, in the easiest direction": {"r²SCAN+rVV10": 0.313, "PBEsol": 0.325, "RPBE": 0.27}, "barrier for hopping, in any other direction": {"r²SCAN+rVV10": 1.347, "PBEsol": 1.345, "RPBE": 1.036}, "barrier for exchange with a surface atom": {"r²SCAN+rVV10": 0.377, "PBEsol": 0.39, "RPBE": 0.319}, "adsorption energy": {"r²SCAN+rVV10": -3.739, "PBEsol": -3.695, "RPBE": -2.754}}, "agreement_between_methods": ["The barrier for hopping spans 0.055 eV among these 3 methods, or 18% of their mean size.", "The adsorption energy spans 0.985 eV among these 3 methods, or 29% of their mean size.", "Of the easiest hop and exchange, the easiest hop is lower in r²SCAN+rVV10, PBEsol and RPBE.", "They agree on the sign of each energy that more than one of them gives."], "rates_per_second": {"about": "At 25, 100, 250 and 400 °C, for crossing one copy of that saddle from the site that its barrier counts from, by transition-state theory with no tunnelling or recrossing. Every method takes r²SCAN+rVV10's prefactors, which treat the adatom alone, on a held slab, as a quantum harmonic oscillator. The prefactors haven't been checked against measurements, and an error of 0.1 eV in a barrier changes a rate 49-fold at 25 °C and 5.6-fold at 400 °C.", "hopping, in the easiest direction": {"prefactor": "2.4e12, 2.4e12, 2.4e12, 2.4e12 (from vibrations of 2.9, 4.6 and 5.4 THz at the site, and 5.0 and 5.7 THz across the saddle)", "r²SCAN+rVV10": "1.3e7, 1.5e8, 2.4e9, 1.1e10", "PBEsol": "7.9e6, 1.0e8, 1.8e9, 9.0e9", "RPBE": "6.7e7, 5.5e8, 6.1e9, 2.3e10", "fastest_over_slowest": "8.5, 5.5, 3.4, 2.6"}, "hopping, in any other direction": {"prefactor": "3.8e12, 3.7e12, 3.7e12, 3.7e12 (from vibrations of 2.9, 4.6 and 5.4 THz at the site, and 3.5 and 5.5 THz across the saddle)", "r²SCAN+rVV10": "6.4e-11, 2.4e-6, 3.9e-1, 3.0e2", "PBEsol": "6.9e-11, 2.5e-6, 4.1e-1, 3.2e2", "RPBE": "1.2e-5, 3.8e-2, 3.9e2, 6.5e4", "fastest_over_slowest": "1.8e5, 1.6e4, 9.9e2, 2.1e2"}, "exchange with a surface atom": {"prefactor": "2.4e12, 2.4e12, 2.4e12, 2.4e12 (assumed to be that for hopping in the easiest direction, so these rates may be tenfold off or more)", "r²SCAN+rVV10": "1.0e6, 2.0e7, 5.7e8, 3.7e9", "PBEsol": "6.3e5, 1.3e7, 4.3e8, 2.9e9", "RPBE": "9.9e6, 1.2e8, 2.1e9, 1.0e10", "fastest_over_slowest": "16, 9.1, 4.8, 3.4"}}, "routes_in_r²SCAN+rVV10": {"barrier for hopping, in the easiest direction": "The route runs along the close-packed rows. On the corrected potential the route has 1 move, of 2.5 Å, and advances by (2.5, 0.0) Å.", "barrier for hopping, in any other direction": "The route runs across the close-packed rows. On the corrected potential the route has 1 move, of 3.6 Å, and advances by (0.0, -3.6) Å.", "barrier for exchange with a surface atom": "On the corrected potential the Cu atom that is pushed out ends 4.4 Å from where the adatom was, across the close-packed rows."}, "sites_and_saddles_in_r²SCAN+rVV10": {"lowest site": {"place": "a hollow of the trough", "nearest_neighbours_A": "1 Cu at 2.32, 4 Cu at 2.44", "height_over_the_clean_slab's_outermost_atom_A": 1.1, "most_displaced_atom_of_the_slab": "Cu, by 0.09 Å", "adatom's_Bader_charge_e": -0.03, "adatom's_Hirshfeld_moment_muB": 0.0, "change_in_the_work_function_eV": -0.07, "atoms_around_the_adatom_A": "Cu 0.00 0.00 0.00; Cu 0.00 0.00 -2.32; Cu -1.26 1.80 -1.07; Cu -1.26 -1.80 -1.07; Cu 1.26 -1.80 -1.07; Cu 1.26 1.80 -1.07; Cu -2.52 0.00 -2.22; Cu 2.52 0.00 -2.22; Cu 1.26 1.79 -3.54; Cu -1.26 -1.79 -3.54; Cu 1.26 -1.79 -3.54; Cu -1.26 1.79 -3.54"}, "saddle of the hop in the easiest direction": {"energy_over_the_lowest_site_eV": 0.313, "place": "a long bridge, in the trough", "nearest_neighbours_A": "2 Cu at 2.29, 2 Cu at 2.48", "height_over_the_clean_slab's_outermost_atom_A": 1.07, "most_displaced_atom_of_the_slab": "Cu, by 0.24 Å", "adatom's_Bader_charge_e": 0.01, "adatom's_Hirshfeld_moment_muB": 0.0, "change_in_the_work_function_eV": -0.1, "adatom's_rough_share_of_the_motion_along_the_path": 0.89, "atoms_around_the_adatom_A": "Cu 0.00 0.00 0.00; Cu 0.00 2.02 -1.09; Cu 0.00 -2.02 -1.09; Cu 1.23 0.00 -2.15; Cu -1.24 0.00 -2.15; Cu 2.48 1.80 -1.04; Cu 2.48 -1.80 -1.04; Cu -2.49 1.80 -1.04; Cu -2.49 -1.80 -1.04; Cu 0.00 1.79 -3.52; Cu 0.00 -1.79 -3.52"}, "saddle of the hop in another direction": {"energy_over_the_lowest_site_eV": 1.347, "place": "a short bridge, on a row", "nearest_neighbours_A": "2 Cu at 2.29", "height_over_the_clean_slab's_outermost_atom_A": 1.9, "most_displaced_atom_of_the_slab": "Cu, by 0.03 Å", "adatom's_Bader_charge_e": -0.01, "adatom's_Hirshfeld_moment_muB": 0.0, "change_in_the_work_function_eV": -0.21, "adatom's_rough_share_of_the_motion_along_the_path": 0.96, "atoms_around_the_adatom_A": "Cu 0.00 0.00 0.00; Cu 1.29 0.00 -1.90; Cu -1.29 0.00 -1.90; Cu 0.00 -1.78 -3.02; Cu 0.00 1.78 -3.03; Cu 1.26 -3.56 -1.89; Cu -1.26 -3.56 -1.89; Cu 1.26 3.56 -1.89; Cu -1.26 3.56 -1.89; Cu 3.78 0.00 -1.89; Cu -3.78 0.00 -1.89"}, "saddle of the exchange": {"energy_over_the_lowest_site_eV": 0.377, "nearest_neighbours_A": "1 Cu at 2.33, 1 Cu at 2.34, 1 Cu at 2.35, 1 Cu at 2.55, 1 Cu at 2.58, 1 Cu at 2.68", "height_over_the_clean_slab's_outermost_atom_A": 0.44, "most_displaced_atom_of_the_slab": "Cu, by 1.70 Å, with its neighbours 1 Cu at 2.32, 1 Cu at 2.33, 1 Cu at 2.39, 1 Cu at 2.50, 1 Cu at 2.59 Å", "adatom's_Bader_charge_e": -0.03, "adatom's_Hirshfeld_moment_muB": 0.0, "change_in_the_work_function_eV": -0.03, "adatom's_rough_share_of_the_motion_along_the_path": 0.4, "atoms_around_the_adatom_A": "Cu 0.00 0.00 0.00; Cu 0.38 -2.27 0.40; Cu -1.28 1.00 -1.69; Cu 1.34 0.99 -1.67; Cu -2.39 -0.79 -0.41; Cu 2.40 -0.86 -0.40; Cu 0.03 2.64 -0.44; Cu 0.04 -0.82 -2.83; Cu -1.18 -2.60 -1.53; Cu 1.32 -2.65 -1.69; Cu -2.50 2.70 -0.44; Cu 2.56 2.71 -0.44; Cu -2.47 -0.85 -2.87; Cu 2.56 -0.84 -2.88; Cu 0.04 2.74 -2.91; Cu -3.76 0.92 -1.58"}}, "clean_surface": {"work_function_eV": {"r²SCAN+rVV10": 4.44, "PBEsol": 4.48, "RPBE": 4.18}, "top_layer's_d_band_centre_from_the_Fermi_level_eV": {"r²SCAN+rVV10": {"Cu": -2.43}}}, "free_atom": {"moment_muB": {"r²SCAN+rVV10": 1.0, "PBEsol": 1.0, "RPBE": 1.0}}, "run_times": ["r²SCAN+rVV10 relaxation of a bulk metal in the DFT code (1 atoms): 8 s on 8 vCPUs (AMD EPYC).", "r²SCAN+rVV10 relaxation of a clean slab (84 atoms): 425 s on 16 vCPUs (AMD EPYC).", "search for sites and paths on the learned potential PET-MAD-S v1.6.0 (85 atoms): 153 s on 8 vCPUs (Intel Xeon).", "r²SCAN+rVV10 single points that steer the search in the DFT code, 2 runs (85 atoms): 133 to 147 s each on 16 vCPUs (AMD EPYC).", "search for sites and paths on the learned potential PET-MAD-S v1.6.0, corrected to the DFT points so far, 5 runs (85 atoms): 147 to 438 s each on 8 vCPUs (AMD EPYC).", "r²SCAN+rVV10 points that settle a minimum, and its search for lower states, in the DFT code (85 atoms): 383 s on 16 vCPUs (AMD EPYC).", "r²SCAN+rVV10 points that settle a saddle, and its search for lower states, in the DFT code, 3 runs (85 atoms): 564 to 637 s each on 16 vCPUs (AMD EPYC).", "r²SCAN+rVV10 single point of a clean slab, with the search for lower states, in the DFT code (84 atoms): 434 s on 16 vCPUs (AMD EPYC).", "r²SCAN+rVV10 states of a free atom in the DFT code (1 atoms): 31 s on 8 vCPUs (AMD EPYC).", "r²SCAN+rVV10 single points for the adatom's vibrations in the DFT code, 3 runs (85 atoms): 195 to 214 s each on 16 vCPUs (AMD EPYC).", "PBEsol relaxation of a bulk metal in the DFT code (1 atoms): 7 s on 8 vCPUs (AMD EPYC).", "PBEsol relaxation of a clean slab, 2 runs (84 atoms): 30 to 245 s each on 16 vCPUs (AMD EPYC).", "PBEsol single point of a clean slab, with the search for lower states, in the DFT code (84 atoms): 241 s on 16 vCPUs (AMD EPYC).", "PBEsol states of a free atom in the DFT code (1 atoms): 11 s on 8 vCPUs (AMD EPYC).", "PBEsol points that settle a minimum, and its search for lower states, in the DFT code (85 atoms): 324 s on 16 vCPUs (AMD EPYC).", "PBEsol points that settle a saddle, and its search for lower states, in the DFT code, 3 runs (85 atoms): 245 to 251 s each on 16 vCPUs (AMD EPYC).", "RPBE relaxation of a bulk metal in the DFT code (1 atoms): 6 s on 8 vCPUs (AMD EPYC).", "RPBE relaxation of a clean slab, 2 runs (84 atoms): 29 to 254 s each on 16 vCPUs (AMD EPYC).", "RPBE single point of a clean slab, with the search for lower states, in the DFT code (84 atoms): 245 s on 16 vCPUs (AMD EPYC).", "RPBE states of a free atom in the DFT code (1 atoms): 11 s on 8 vCPUs (AMD EPYC).", "RPBE points that settle a minimum, and its search for lower states, in the DFT code (85 atoms): 231 s on 16 vCPUs (AMD EPYC).", "RPBE points that settle a saddle, and its search for lower states, in the DFT code, 3 runs (85 atoms): 258 to 279 s each on 16 vCPUs (AMD EPYC)."]}